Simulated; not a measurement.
{"formula": "CaInGa6", "space_group": "Pmm2", "property": "electric field gradients and quadrupole couplings", "method": {"name": "r²SCAN", "program": "dft", "known_error": "In our tests on 74 crystals, 83 quadrupole couplings of various elements lay typically 10% from the measured ones, and within 25% four times in five, though small ones can be far off."}, "notes": ["The gradients are for atoms at rest. Vzz is the tensor's principal value of largest size. A coupling is the size of eQVzz/h, for the isotope's tabulated quadrupole moment Q (Stone, IAEA, INDC(NDS)-0833, 2021). A site's number counts its element's sites in the structure's order.", "Spin–orbit coupling is left out, which can move the gradients at and beside In. In our tests it moved some heavy elements' by next to nothing, and Bi's in Bi₂Se₃ by over half."], "caution": "Some of these results are doubtful; see the notes after them.", "values": {"sites": {"Ca": {"Vzz_1e21_V_per_m2": 1.02, "asymmetry": 0.25, "isotope": "43Ca", "quadrupole_coupling_size_MHz": 1.0, "highest_NQR_line_MHz": 0.213}, "In": {"Vzz_1e21_V_per_m2": 3.08, "asymmetry": 0.6, "isotope": "115In", "quadrupole_coupling_size_MHz": 57.5, "highest_NQR_line_MHz": 9.3}, "Ga1": {"Vzz_1e21_V_per_m2": 2.97, "asymmetry": 0.05, "Vzz_axis": "along c", "isotope": "69Ga", "quadrupole_coupling_size_MHz": 12.3, "highest_NQR_line_MHz": 6.15}, "Ga2": {"Vzz_1e21_V_per_m2": 2.95, "asymmetry": 0.22, "Vzz_axis": "along b", "isotope": "69Ga", "quadrupole_coupling_size_MHz": 12.2, "highest_NQR_line_MHz": 6.14}, "Ga3": {"Vzz_1e21_V_per_m2": -2.82, "asymmetry": 0.88, "Vzz_axis": "at 23° to its shortest bond (to Ga)", "isotope": "69Ga", "quadrupole_coupling_size_MHz": 11.7, "highest_NQR_line_MHz": 6.53}, "Ga4": {"Vzz_1e21_V_per_m2": -0.72, "asymmetry": 0.28, "Vzz_axis": "at 75° to its shortest bond (to Ga)", "isotope": "69Ga", "quadrupole_coupling_size_MHz": 2.99, "highest_NQR_line_MHz": 1.51}}}, "structure": {"cell": {"a": 4.028, "b": 5.909, "c": 6.924}, "sites": [["Ca", "1a", 0, 0, 0], ["In", "1d", 0.5, 0.5, 0.1059], ["Ga", "1b", 0, 0.5, 0.7808], ["Ga", "1c", 0.5, 0, 0.3424], ["Ga", "2g", 0, 0.2822, 0.4182], ["Ga", "2h", 0.5, 0.2221, 0.6936]], "relaxed_in": "r²SCAN", "starting_structure": "a calculated one from the Alexandria database"}, "ground_state": {"method": "r²SCAN", "program": "dft", "energy_above_hull_meV_per_atom": 90, "magnetic_order": "none"}, "notes_on_the_results": {"notes": ["At Ga4, a coarser mesh of k-points changes the gradient by 9%.", "By Löwdin's projections, Ga1's p orbital along the axis of Vzz holds 0.70 electrons, and the two across it 0.73 each on average; Ga2's p orbital along the axis of Vzz holds 0.66 electrons, and the two across it 0.75 each on average; Ga3's p orbital along the axis of Vzz holds 0.67 electrons, and the two across it 0.62 each on average. These counts move charge from anions to cations, so they compare only between sites with like neighbours, and to about 0.03 electron. In our tests an imbalance of under 0.2 electron followed the gradient poorly.", "At Ca and In, a coarser mesh of k-points may change the gradient by up to a quarter, or by 0.04 × 10²¹ V/m² where it is small.", "Where the asymmetry is near 1, Vzz's sign and axis say little."]}, "run_times": {"this_property": ["r²SCAN single point with electric field gradients, 2 runs (8 atoms): 17 s (1,120 k-points) and 35 s (2,240 k-points) on 16 vCPUs (AMD EPYC).", "r²SCAN single point (8 atoms, 540 k-points): 38 s on 4 vCPUs (AMD EPYC).", "Together these used 16 vCPU-minutes."]}}